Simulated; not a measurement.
{"formula": "Na2CaNpBr8", "space_group": "P2/m", "property": "altermagnetism and spin splitting", "method": {"name": "r²SCAN+U (U = 1 eV on Np)", "program": "dft", "known_error": "Its classing of a given order agreed with a second analysis for all 137 antiferromagnets in our tests, so it is as sure as the calculated order and structure."}, "notes": ["These values belong to the calculated collinear order, which may well not be the real one, and another order would have others.", "In the calculated order, spins are opposed in all of the Np–Np pairs at 6.64 Å and in none at 7.00 Å. The real crystal's pattern can be another.", "The values leave out spin–orbit coupling.", "The remaining notes are on the crystal's structure and ground state.", "The moments on neptunium are the spins alone, without the orbital moment, which opposes the spin and is usually as large or larger. The real moments on neptunium, and their order, may be quite different, or they may vanish.", "r²SCAN+U can choose the wrong magnetic order, or give one to a crystal that really has none."], "caution": "The crystal's structure or ground state is in some doubt; see the notes after the results.", "values": {"is_altermagnet": false, "largest_spin_moment_within_a_sphere_μB": 2.99}, "structure": {"cell": {"a": 6.635, "b": 8.666, "c": 6.998, "beta": 93.1}, "sites": [["Na", "2i", 0, 0.2366, 0], ["Ca", "1g", 0.5, 0, 0.5], ["Np", "1h", 0.5, 0.5, 0.5], ["Br", "2m", 0.2389, 0, 0.1751], ["Br", "2n", 0.2444, 0.5, 0.1752], ["Br", "4o", 0.2712, 0.2656, 0.6546]], "relaxed_in": "r²SCAN+U (U = 1 eV on Np)", "starting_structure": "a calculated one from the Alexandria database"}, "ground_state": {"method": "r²SCAN+U", "program": "dft", "energy_above_hull_meV_per_atom": 28, "magnetic_order": "antiferromagnetic", "kind_of_order_is_decided_in_this_method": false}, "notes_on_the_results": {"notes": ["It isn't an altermagnet, since a translation takes one spin's atoms to the other's, which makes the two spins' bands the same at every k-point. None of the orders that were searched is one.", "The remaining notes are on the crystal's structure and ground state.", "The magnetic order is undecided, since the lowest states are too close to rank with confidence."]}}